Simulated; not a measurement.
{"formula": "Li2O2", "space_group": "Pnma", "property": "refractive index and optical absorption", "method": {"name": "r²SCAN by independent particles, moved to HSE06's gap, without excitons, local fields, phonons or spin–orbit coupling", "program": "dft", "known_error": "In our tests on 54 crystals with direct gaps over 1.2 eV, it missed the refractive index measured below the gap by 3% on average, while Abbe numbers were about a quarter too high, and absorption near the edge was often only half the measured."}, "notes": ["Local fields, which are strong in a molecule or a molecular ion, would lower the index most along its bonds, and can halve the birefringence.", "Coordinates of k are in the reciprocal axes of the conventional cell.", "The remaining notes are on the crystal's structure and ground state.", "The gap in r²SCAN is typically 20 to 30% too narrow, by our tests."], "caution": "The crystal's structure or ground state is in some doubt; see the notes after the results.", "values": {"refractive_index_at_long_wavelengths": 1.63, "electronic_permittivity": 2.65, "refractive_index_at_589_nm": 1.64, "refractive_index_at_589_nm_by_polarisation": {"along a": 1.51, "along b": 1.88, "along c": 1.51}, "birefringence_at_long_wavelengths": 0.347, "birefringence_at_589_nm": 0.363, "abbe_number": 64, "onset_of_direct_absorption_at_1_per_μm_eV": 5.37, "onset_above_band_gap_eV": 1.07, "onset_of_direct_absorption_at_10_per_μm_eV": 8.87, "direct_absorption_at_589_nm_per_μm": 0, "efficiency_of_an_ideal_solar_cell_0.5_μm_thick_by_direct_absorption_percent": 0.0}, "structure": {"cell": {"a": 5.306, "b": 3.955, "c": 6.134}, "sites": [["Li", "4c", 0.0693, 0.25, 0.1373], ["Li", "4c", 0.0981, 0.25, 0.6104], ["O", "8d", 0.2489, 0.5588, 0.3765]], "relaxed_in": "r²SCAN", "starting_structure": "a calculated one from the Alexandria database"}, "ground_state": {"method": "r²SCAN", "program": "dft", "energy_above_hull_meV_per_atom": 15, "magnetic_order": "none"}, "notes_on_the_results": {"notes": ["Every transition is moved up by 1.67 eV, which makes the least direct gap 5.30 eV, as in HSE06. The band gap in HSE06 is 4.30 eV, and without phonons nothing is absorbed between the two.", "The transition across r²SCAN's least direct gap, at a point near k = (0.03, 0.47, 0.03), is weak: its Kane energy 2|p|²/m is 0.04 eV, as a mean over polarisations (0.13 along a, 0.00 along b and 0.00 along c). That is summed over the 2 transitions within about 0.03 eV of the lowest. No transition at that point up to 3.0 eV higher has a mean Kane energy of 1 eV.", "Some polarisation reaches 1 per μm at 5.31 eV, and at 5.65 eV all of them do, a spread of 0.34 eV. By axis, it is first reached at 5.31 eV along a, 5.65 eV along b and 5.52 eV along c.", "Up to 12 eV, the mean ε₂, smoothed, has a peak of 7.8 at 9.3 eV.", "The onsets share the error of HSE06's gap. In our tests on crystals other than halides to which it gave 4 to 6 eV, HSE06 missed 14 measured band gaps by 0.4 eV on average, nearly always too narrow, and 28 edges of absorption by as much, either way.", "The remaining notes are on the crystal's structure and ground state.", "The crystal lies 15 meV per atom above another structure of this formula, one from the Materials Project in space group P6_3/mmc."]}, "run_times": {"this_property": ["HSE06 single point with band energies (16 atoms, 72 k-points, bands at 5 k-points): 14 s on 16 vCPUs (AMD EPYC).", "r²SCAN single point with independent-particle optics, 2 runs (16 atoms, 120 k-points): 6 s (1 k-point for the optics, 24 empty bands) and 6.0 min (35 empty bands) on 4 vCPUs (AMD EPYC).", "Together these used 28 vCPU-minutes."]}}